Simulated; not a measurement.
{"formula": "C9H14N2O6", "space_group": "P2_1", "property": "band gap", "method": {"name": "HSE06, without phonons or spin–orbit coupling, but for the values that name the coupling", "program": "dft", "known_error": "In our tests on crystals of molecules or rare-gas atoms, HSE06's gap was 2 to 4.6 eV narrower than our G₀W₀'s and 3.8 narrower than one measured band gap, though 0.3 above one edge of absorption."}, "notes": ["Coordinates of k are in the reciprocal axes of the conventional cell."], "values": {"band_gap_eV": 5.75, "gap_type": "direct", "valence_top_at": "zone-boundary point k = (0.5, 0, 0)", "conduction_bottom_at": "zone-boundary point k = (0.5, 0, 0)", "least_direct_gap_eV": 5.75, "band_gap_with_spin_orbit_eV": 5.75}, "structure": {"cell": {"a": 7.57, "b": 6.807, "c": 10.41, "beta": 103.92}, "sites": [["C", "2a", 0.013, 0, 0.0386], ["C", "2a", 0.0112, 0.9502, 0.5845], ["C", "2a", 0.0227, 0.4807, 0.5482], ["C", "2a", 0.218, 0.0397, 0.0833], ["C", "2a", 0.2766, 0.9587, 0.5295], ["C", "2a", 0.2947, 0.8912, 0.7654], ["C", "2a", 0.3183, 0.8427, 0.115], ["C", "2a", 0.4743, 0.9543, 0.5409], ["C", "2a", 0.4781, 0.3813, 0.8465], ["H", "2a", 0.0779, 0.4344, 0.3497], ["H", "2a", 0.1482, 0.4891, 0.6233], ["H", "2a", 0.1636, 1.0088, 0.3281], ["H", "2a", 0.177, 0.6462, 0.1784], ["H", "2a", 0.1961, 0.8917, 0.8259], ["H", "2a", 0.2032, 0.2832, 0.1701], ["H", "2a", 0.2613, 0.1097, 0.0013], ["H", "2a", 0.2891, 0.7539, 0.0248], ["H", "2a", 0.2747, 0.4639, 0.9172], ["H", "2a", 0.3996, 0.0008, 0.8004], ["H", "2a", 0.3584, 0.7471, 0.7688], ["H", "2a", 0.4664, 0.3242, 0.4035], ["H", "2a", 0.4615, 0.5824, 0.4031], ["H", "2a", 0.5023, 0.95, 0.443], ["O", "2a", 0.048, 0.4612, 0.0829], ["O", "2a", 0.0773, 0.5056, 0.875], ["O", "2a", 0.2643, 0.1579, 0.1984], ["O", "2a", 0.267, 0.7448, 0.2194], ["O", "2a", 0.3863, 0.3591, 0.7341], ["O", "2a", 0.415, 0.4409, 0.9471], ["N", "2a", 0.1433, 0.986, 0.4208], ["N", "2a", 0.1973, 0.9361, 0.6306]], "relaxed_in": "r²SCAN+rVV10", "starting_structure": "a measured one from the Crystallography Open Database"}, "ground_state": {"method": "r²SCAN+rVV10", "program": "dft", "energy_above_hull_meV_per_atom": 175, "band_gap_eV": 4.72, "magnetic_order": "none"}, "notes_on_the_results": {"notes": ["The conduction bands are as low at a point near k = (0, 0.42, 0.5), to within 0.01 eV.", "Spin–orbit coupling doesn't change the gap in r²SCAN on this structure, and so is taken not to change HSE06's."]}, "run_times": {"this_property": ["HSE06 single point with band energies (62 atoms, 12 k-points, bands at 8 k-points): 51 s on 16 vCPUs (AMD EPYC).", "r²SCAN single point, 2 runs (62 atoms): 9 s (18 k-points) and 20 s (72 k-points) on 16 vCPUs (AMD EPYC).", "r²SCAN single point with band energies, 2 runs (62 atoms, 18 k-points): 21 s (bands at 31 k-points) and 28 s (bands at 56 k-points) on 16 vCPUs (AMD EPYC).", "r²SCAN+SOC single point with band energies (62 atoms, 18 k-points, with a search for the band edges over many further k-points): 2.2 min on 16 vCPUs (AMD EPYC).", "Together these used 70 vCPU-minutes.", "Of these, the runs added for a study of the band edges with spin–orbit coupling (methods run: r²SCAN, r²SCAN+SOC) used 56 vCPU-minutes.", "A calculation may also rest on runs that weren't added for it."]}}